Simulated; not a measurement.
{"formula": "NaBr", "space_group": "Fm-3m", "property": "the optical frequencies, with the atoms that move in each", "method": {"name": "lattice dynamics at Γ, starting from the crystal as relaxed in BLYP", "program": "our DFT code", "run_in": "BLYP", "as_run": ["Our DFT code calculated the vibrations at Γ by perturbation theory in BLYP, for the relaxed crystal."], "in_general": "The harmonic frequencies at the zone centre of the primitive cell are calculated in the ground state's own method and magnetic order, for a metal or an insulator. They leave out the longitudinal shift, anharmonicity and the rest of the zone, so they can't show that a crystal is stable. Against 15 or more crystals' measurements, r²SCAN's and HSE06's highest frequency was typically 2 or 3% off, more if soft. Our DFT code gives the force constants, or VASP the forces on displaced atoms, from which our own scripts take them. The scripts impose the crystal's symmetry and the acoustic sum rule, and find the modes."}, "notes": ["Our DFT code calculated the vibrations at Γ by perturbation theory in BLYP, for the relaxed crystal."], "values": {"lowest_optical_vibration_at_Γ_in_cm⁻¹": 106, "highest_vibration_at_Γ_without_the_longitudinal_shift_in_cm⁻¹": 106}, "structure": {"cell": {"a": 6.125}, "sites": [["Na", "4a", 0, 0, 0], ["Br", "4b", 0.5, 0.5, 0.5]], "relaxed_in": "BLYP", "starting_structure": "a measured one from the Crystallography Open Database"}, "notes_on_the_results": {"notes": ["Optical vibrations at Γ in cm⁻¹: 106 (×3). Its kinetic energy is 78% Na and 22% Br. In a polar crystal these are the transverse frequencies.", "Each element's frequency in cm⁻¹, if one of its atoms moved in every primitive cell, all in step, with the other atoms held, as a root mean square over sites and directions: Na 94 and Br 50. The root mean square of all the frequencies at Γ, with the three acoustic ones as zero, is 75 cm⁻¹."]}, "run_times": {"this_calculation": ["Our DFT code, BLYP DFPT Γ-point phonons with their ground state (2 atoms, 6×6×6 k-mesh): 4 s on 4 vCPUs (Intel Xeon)."]}}